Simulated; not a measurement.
{"formula": "PbBrF", "space_group": "P4/nmm", "property": "relaxed structure and ground state", "method": {"name": "r²SCAN", "program": "dft", "spin_orbit_shift_from": {"band gap": "r²SCAN+SOC", "formation energy": "r²SCAN+SOC"}, "in_general": "The crystal is relaxed with density functional theory in a plane-wave PAW code, using r²SCAN, a meta-GGA functional, with spin. DFT starts from a learned potential's guess (PET-MAD or PET-OMat) where that lies near the starting structure, and from the starting structure too where the guess goes far. A few collinear magnetic orders are tried wherever a moment survives, and the relaxation keeps the starting symmetry unless such an order lowers it. All this is at 0 K, for perfectly ordered crystals, without zero-point energy, spin–orbit coupling, a Hubbard U or long-range dispersion forces."}, "values": {"volume_Å3_per_atom": 22.53, "density_g_per_cm3": 7.52, "formation_energy_eV_per_atom": -1.86, "cohesive_energy_eV_per_atom": 3.54, "band_gap_eV": 2.97, "least_direct_gap_eV": 2.97, "formation_energy_with_spin_orbit_eV_per_atom": -1.742, "band_gap_with_spin_orbit_eV": 2.64, "magnetic_order": "none"}, "structure": {"origin_choice": 2, "cell": {"a": 4.177, "c": 7.746}, "sites": [["Pb", "2c", 0.25, 0.25, 0.1886], ["Br", "2c", 0.25, 0.25, 0.6535], ["F", "2a", 0.75, 0.25, 0]], "relaxed_in": "r²SCAN", "starting_structure": "a measured one from the Crystallography Open Database", "before_relaxation": {"space_group": "P4/nmm", "origin_choice": 2, "cell": {"a": 4.18, "c": 7.59}, "sites": [["Pb", "2c", 0.25, 0.25, 0.195], ["Br", "2c", 0.25, 0.25, 0.65], ["F", "2a", 0.75, 0.25, 0]]}}, "measured": ["Measured at an unlisted temperature: a = 4.180 Å and c = 7.590 Å (Bannister, Mineralogical Magazine and Journal of the Mineralogical Society, 1935; COD 9011785). Cells that old were often given in kX units, and so may be 0.2% too short. The relaxed volume is 1.9% larger. In the measured cell, the relaxed fractional coordinates put every atom within 0.05 Å of its measured place."], "notes_on_the_results": {"notes": ["Relaxed PbBrF: space group P4/nmm, 6 atoms in the primitive cell, 22.53 Å³ per atom, 7.52 g/cm³", "Neighbours: Pb has 4 F at 2.55 Å and 5 Br (4 at 3.20 and 1 at 3.60 Å) [1 more Br at 4.15 Å]. Br has 5 Pb (4 at 3.20 and 1 at 3.60 Å). F has 4 Pb at 2.55 Å.", "The strongest bonds, judged by their lengths, form a three-dimensional network, which would be layers without the Pb–Br bonds of 3.60 Å or more.", "Formation energy: −1.860 eV per atom, from fcc Pb (space group Fm-3m), solid Br₂ (space group Cmce) and F₂ molecules.", "Magnetism: no moments survive from a start with parallel spins.", "Band gap (r²SCAN): 2.97 eV, direct, at Z.", "Band gap in r²SCAN, with spin–orbit coupling: 2.64 eV, against 2.97 eV without it. With it the gap is direct, or nearly so.", "In r²SCAN the coupling raises the formation energy by 0.118 eV per atom, to −1.742."]}, "run_times": {"this_calculation": ["r²SCAN single point, 2 runs (6 atoms): 4 s (75 k-points) and 8 s (64 k-points, spin-polarised) on 4 vCPUs (AMD EPYC).", "r²SCAN relaxation, 2 runs (6 atoms): 7 s (294 k-points, 3 steps) and 8 s (64 k-points, 6 steps) on 4 vCPUs (AMD EPYC).", "r²SCAN single point with band energies, 2 runs (6 atoms, 64 k-points): 5 s (bands at 65 k-points) and 5 s (bands at 21 k-points) on 4 vCPUs (AMD EPYC).", "r²SCAN+SOC single point with band energies (6 atoms, 75 k-points, bands at 11 k-points): 9 s on 4 vCPUs (AMD EPYC).", "r²SCAN+SOC single point with band energies (6 atoms, 75 k-points, with a search for the band edges over many further k-points): 6 s on 16 vCPUs (AMD EPYC).", "Together these used 4.7 vCPU-minutes."]}}